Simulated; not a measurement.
{"formula": "Cs5S2I", "space_group": "I4/mcm", "property": "relaxed structure and formation energy", "method": {"name": "r²SCAN+rVV10", "program": "dft"}, "notes": ["A learned potential took the relaxation's first steps, and DFT finished it. No distortion of lower symmetry was looked for, except any that an order of spins or orbitals brings, so the crystal may be unstable against one.", "The values with spin–orbit coupling rest on a further run, with no atom moved. All the others leave it out.", "The hull is built from a list of measured and predicted phases of these elements, in the same method. Most of those were relaxed by a learned potential and then loosely by DFT, which in a few left the potential's cell as it was.", "A label such as Cs1 counts that element's sites, in the structure's order.", "The formation energy is relative to bcc Cs, orthorhombic S₈ and solid I₂.", "Our list of phases has no other structure of this formula, so none was compared.", "The gap in r²SCAN+rVV10 is typically 20 to 30% too narrow, by our tests."], "values": {"formation_energy_eV_per_atom": -1.384, "energy_above_hull_meV_per_atom": 25, "cohesive_energy_eV_per_atom": 2.82, "band_gap_eV": 2.18, "gap_is_direct": true, "least_direct_gap_eV": 2.18, "density_g_per_cm3": 4.11, "volume_Å3_per_atom": 43.25, "magnetic_order": "none", "formation_energy_with_spin_orbit_eV_per_atom": -1.382, "band_gap_with_spin_orbit_eV": 2.17, "least_direct_gap_with_spin_orbit_eV": 2.17, "dimensions_of_bonding": 3, "is_polar": false, "nearest_neighbours_Å": {"Cs–S": 3.31, "Cs–I": 3.82}, "neighbours": {"Cs1": "4 S at 3.59 Å and 2 I at 3.82 Å [CsS₄I₂ octahedron]", "Cs2": "3 S (1 at 3.31 and 2 at 3.50 Å), 2 Cs at 3.89 and 3.95 Å and 2 I at 4.09 Å", "S": "8 Cs (2 at 3.31, 4 at 3.50 and 2 at 3.59 Å)", "I": "10 Cs (2 at 3.82 and 8 at 4.09 Å)"}, "lowest_mixture_of_other_formulas": [{"formula": "Cs2S", "space_group": "Pnma", "share_of_atoms": 0.75, "formation_energy_eV_per_atom": -1.279, "structure_is_from": "the Materials Project"}, {"formula": "CsI", "space_group": "Pm-3m", "share_of_atoms": 0.25, "formation_energy_eV_per_atom": -1.802, "structure_is_from": "the Materials Project"}], "energy_above_that_mixture_meV_per_atom": 25}, "structure": {"cell": {"a": 9.521, "c": 15.265}, "sites": [["Cs", "4c", 0, 0, 0], ["Cs", "16l", 0.1446, 0.6446, 0.1292], ["S", "8h", 0.3417, 0.8417, 0], ["I", "4a", 0, 0, 0.25]], "relaxed_in": "r²SCAN+rVV10", "before_relaxation": {"source": "a calculated one from the Open Quantum Materials Database", "space_group": "I4/mcm", "cell": {"a": 9.605, "c": 16.298}, "sites": [["Cs", "4c", 0, 0, 0], ["Cs", "16l", 0.1458, 0.6458, 0.1227], ["S", "8h", 0.3419, 0.8419, 0], ["I", "4a", 0, 0, 0.25]]}}, "notes_on_the_results": {"notes": ["No moments survive from a start with parallel spins.", "The band gap is direct, at Γ."], "on_the_method": {"known_error": "On compounds with a large volume per atom in our tests, it missed measured formation enthalpies by 0.06 eV per atom and volumes by 1.7% on average. Its competing phases and elements may have used any of our builds. Put on one zero, their energies agreed within 0.13 meV per atom in nine of ten, but about one magnetic run in fifty ended in another state."}}, "run_times": {"relaxation_and_ground_state": ["The learned potential PET-MAD, first guess at the structure, which DFT may not use (16 atoms): 15 s on 4 vCPUs (AMD EPYC).", "r²SCAN+rVV10 single point, 2 runs (16 atoms): 13 s (2×2×2 k-mesh) and 24 s (16 k-points, spin-polarised) on 4 vCPUs (Intel Xeon).", "r²SCAN+rVV10 relaxation, 3 runs (16 atoms): from 11 s (16 k-points, 2 steps) to 23 s (16 k-points, 6 steps) on 16 vCPUs (Intel Xeon), summing to 45 s.", "r²SCAN+rVV10 single point with band energies (16 atoms, 16 k-points, bands at 32 k-points): 16 s on 16 vCPUs (Intel Xeon).", "r²SCAN+rVV10 single point with band energies (16 atoms, 16 k-points, bands at 6 k-points): 14 s on 4 vCPUs (Intel Xeon).", "r²SCAN+rVV10+SOC single point with band energies (16 atoms, 2×2×2 k-mesh, bands at 8 k-points): 9 s on 16 vCPUs (AMD EPYC).", "Together these used 23 vCPU-minutes."]}}